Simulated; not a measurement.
{"material": "amorphous Ta₀.₅Y₀.₅O₁.₂₂N₀.₅₂ on GaN", "family": "amorphous insulators on GaN and silicon carbide", "design": {"channel": "GaN", "host": "Ta", "guest": "Y", "share": 0.5, "nitrogen": 0.3}, "what": "one periodic stack of amorphous Ta₀.₅Y₀.₅O₁.₂₂N₀.₅₂ and GaN(0001), with two interfaces", "formula": "Ga120Ta19Y19H18N142O52", "method": "Quenched from the melt with the learned potential PET-MAD, and partly relaxed in r²SCAN with the channel's inner planes held. The barriers use this stack's line-up, HSE06 edges for the channel, and dielectric-dependent PBE0 edges for the vibrating glass. The channel is two mirrored halves, whose backs are capped with hydrogen and face each other across a gap.", "check_against_measurements": {"summary": "Barriers for holes were compared with 18 photoemission values from three groups, mostly of simple oxides on GaN. A change of insulator within one group's values was 0.63 eV off, against 1.03 eV for predicting no change, but among the metal oxides alone it was hardly better than predicting no change. Barriers for electrons failed the same check (1.6 eV off, no better than no change), and oxynitrides, the interface's own dipole and the other properties are unchecked.", "properties": {"barrier for holes": {"bar": "missed, with an error in a change of 0.63 eV, where 0.5 was allowed and predicting no change gives 1.03", "least_change_taken_as_resolved": "0.65 eV"}}, "failed": {"barrier for electrons": "an error in a change of 1.63 eV, against a bar of 0.50 and 1.60 for predicting no change"}}, "known_limit": "Against 12 measured cases on GaN and SiC, ten of this method's conduction edges were within about 0.8 eV, as often high as low. MgO's was about 3 eV too low, and that of an oxide of Al and Ti 1.5 eV too high. So a change in the barrier for electrons between insulators was no better than predicting none.", "caveats": ["By our own rule, a cell is partly crystallised if its cations' strongest Bragg peak is over half a perfect crystal's. Glassy ones have 0.15 to 0.4 of it, and some lie between.", "The hybrid's gaps of these glasses can miss those of real films by about 2 eV either way. Silica's is 9.9 eV against a measured 8.9 (Afanas'ev and Stesmans, 2000), and MgO's barriers on GaN are 2.3 eV for holes and 0.1 for electrons, against a measured 1.2 and 2.8 (Supardan and colleagues, 2019)."], "against_photoemission": "This very pair wasn't compared. In the check's Ta₂O₅ on GaN, the insulator's conduction edge over the channel's valence edge is 0.78 eV above one group's measured value, and the barrier for holes is 0.44 eV above one group's measured value. Nitrogen moves the valence edge, and this design may miss by another amount.", "quench_ps": 13.8, "partly_crystallised": false, "strongest_bragg_peak_of_the_cations": 0.196, "barriers_ev": {"electrons": 0.981, "holes": 0.021}, "r2scan_gap_at_one_k_point_ev": 2.198, "largest_force_left_ev_angstrom": 0.14, "structure_from_learned_potential": {"lattice_angstrom": [[9.567, 5.524, 0.0], [-9.567, 5.524, 0.0], [0.0, 0.0, 44.949]], "sites_fractional": [["Ga", 0.0022, 0.5037, 0.6218], ["Ga", 0.1651, 0.8327, 0.6245], ["Ga", 0.9998, 0.0064, 0.6268], ["Ga", 0.1683, 0.3352, 0.6254], ["Ga", 0.3291, 0.668, 0.6207], ["Ga", 0.3313, 0.1695, 0.6232], ["Ga", 0.4977, 0.513, 0.625], ["Ga", 0.6735, 0.838, 0.6218], ["Ga", 0.5003, 0.9986, 0.6224], ["Ga", 0.6614, 0.3355, 0.6255], ["Ga", 0.8335, 0.6733, 0.6239], ["Ga", 0.8299, 0.1694, 0.6241], ["N", 0.1646, 0.6701, 0.608], ["N", 0.3319, 0.0001, 0.6102], ["N", 0.1652, 0.1679, 0.6102], ["N", 0.3289, 0.5014, 0.6093], ["N", 0.5014, 0.8333, 0.6094], ["N", 0.4975, 0.3414, 0.611], ["N", 0.667, 0.6698, 0.6085], ["N", 0.8373, 0.0067, 0.6092], ["N", 0.6635, 0.1702, 0.6095], ["N", 0.8314, 0.5012, 0.6109], ["N", 0.0028, 0.841, 0.6109], ["N", 0.0009, 0.3346, 0.6104], ["Ga", 0.1661, 0.6675, 0.5653], ["Ga", 0.3326, 0.9997, 0.5665], ["Ga", 0.1657, 0.1663, 0.5668], ["Ga", 0.3328, 0.4991, 0.5662], ["Ga", 0.5007, 0.8336, 0.5658], ["Ga", 0.5, 0.3348, 0.567], ["Ga", 0.6665, 0.6666, 0.5659], ["Ga", 0.835, 0.0013, 0.5663], ["Ga", 0.6667, 0.1676, 0.5663], ["Ga", 0.8325, 0.4999, 0.5668], ["Ga", 0.0006, 0.8351, 0.5671], ["Ga", 0.0006, 0.333, 0.5667], ["N", 0.0, 0.5, 0.5522], ["N", 0.1667, 0.8333, 0.5522], ["N", 0.0, 0.0, 0.5522], ["N", 0.1667, 0.3333, 0.5522], ["N", 0.3333, 0.6667, 0.5522], ["N", 0.3333, 0.1667, 0.5522], ["N", 0.5, 0.5, 0.5522], ["N", 0.6667, 0.8333, 0.5522], ["N", 0.5, 0.0, 0.5522], ["N", 0.6667, 0.3333, 0.5522], ["N", 0.8333, 0.6667, 0.5522], ["N", 0.8333, 0.1667, 0.5522], ["Ga", 0.0, 0.5, 0.5086], ["Ga", 0.1667, 0.8333, 0.5086], ["Ga", 0.0, 0.0, 0.5086], ["Ga", 0.1667, 0.3333, 0.5086], ["Ga", 0.3333, 0.6667, 0.5086], ["Ga", 0.3333, 0.1667, 0.5086], ["Ga", 0.5, 0.5, 0.5086], ["Ga", 0.6667, 0.8333, 0.5086], ["Ga", 0.5, 0.0, 0.5086], ["Ga", 0.6667, 0.3333, 0.5086], ["Ga", 0.8333, 0.6667, 0.5086], ["Ga", 0.8333, 0.1667, 0.5086], ["N", 0.1667, 0.6667, 0.4944], ["N", 0.3333, 1.0, 0.4944], ["N", 0.1667, 0.1667, 0.4944], ["N", 0.3333, 0.5, 0.4944], ["N", 0.5, 0.8333, 0.4944], ["N", 0.5, 0.3333, 0.4944], ["N", 0.6667, 0.6667, 0.4944], ["N", 0.8333, 1.0, 0.4944], ["N", 0.6667, 0.1667, 0.4944], ["N", 0.8333, 0.5, 0.4944], ["N", 0.0, 0.8333, 0.4944], ["N", 1.0, 0.3333, 0.4944], ["Ga", 0.1667, 0.6667, 0.4509], ["Ga", 0.3333, 1.0, 0.4509], ["Ga", 0.1667, 0.1667, 0.4509], ["Ga", 0.3333, 0.5, 0.4509], ["Ga", 0.5, 0.8333, 0.4509], ["Ga", 0.5, 0.3333, 0.4509], ["Ga", 0.6667, 0.6667, 0.4509], ["Ga", 0.8333, 1.0, 0.4509], ["Ga", 0.6667, 0.1667, 0.4509], ["Ga", 0.8333, 0.5, 0.4509], ["Ga", 0.0, 0.8333, 0.4509], ["Ga", 1.0, 0.3333, 0.4509], ["N", 0.0, 0.5, 0.4366], ["N", 0.1667, 0.8333, 0.4366], ["N", 0.0, 0.0, 0.4366], ["N", 0.1667, 0.3333, 0.4366], ["N", 0.3333, 0.6667, 0.4366], ["N", 0.3333, 0.1667, 0.4366], ["N", 0.5, 0.5, 0.4366], ["N", 0.6667, 0.8333, 0.4366], ["N", 0.5, 0.0, 0.4366], ["N", 0.6667, 0.3333, 0.4366], ["N", 0.8333, 0.6667, 0.4366], ["N", 0.8333, 0.1667, 0.4366], ["Ga", 0.0, 0.5, 0.3931], ["Ga", 0.1667, 0.8333, 0.3931], ["Ga", 0.0, 0.0, 0.3931], ["Ga", 0.1667, 0.3333, 0.3931], ["Ga", 0.3333, 0.6667, 0.3931], ["Ga", 0.3333, 0.1667, 0.3931], ["Ga", 0.5, 0.5, 0.3931], ["Ga", 0.6667, 0.8333, 0.3931], ["Ga", 0.5, 0.0, 0.3931], ["Ga", 0.6667, 0.3333, 0.3931], ["Ga", 0.8333, 0.6667, 0.3931], ["Ga", 0.8333, 0.1667, 0.3931], ["N", 0.1667, 0.6667, 0.3788], ["N", 0.3333, 1.0, 0.3788], ["N", 0.1667, 0.1667, 0.3788], ["N", 0.3333, 0.5, 0.3788], ["N", 0.5, 0.8333, 0.3788], ["N", 0.5, 0.3333, 0.3788], ["N", 0.6667, 0.6667, 0.3788], ["N", 0.8333, 1.0, 0.3788], ["N", 0.6667, 0.1667, 0.3788], ["N", 0.8333, 0.5, 0.3788], ["N", 0.0, 0.8333, 0.3788], ["N", 1.0, 0.3333, 0.3788], ["H", 0.3333, 1.0, 0.3562], ["H", 0.1667, 0.1667, 0.3562], ["H", 0.3333, 0.5, 0.3562], ["H", 0.5, 0.8333, 0.3562], ["H", 0.6667, 0.6667, 0.3562], ["H", 0.6667, 0.1667, 0.3562], ["H", 0.8333, 0.5, 0.3562], ["H", 0.0, 0.8333, 0.3562], ["H", 1.0, 0.3333, 0.3562], ["Ga", 0.9987, 0.4948, 0.0034], ["Ga", 0.159, 0.8288, 0.0003], ["Ga", 0.001, 0.0024, 0.0016], ["Ga", 0.169, 0.339, 0.0015], ["Ga", 0.3346, 0.6708, 0.9958], ["Ga", 0.3342, 0.1659, 0.0034], ["Ga", 0.4963, 0.493, 0.0028], ["Ga", 0.6649, 0.8223, 0.9962], ["Ga", 0.4917, 0.9982, 0.9994], ["Ga", 0.6657, 0.331, 0.9987], ["Ga", 0.8263, 0.6625, 0.0033], ["Ga", 0.8228, 0.1515, 0.9994], ["N", 0.1662, 0.6645, 0.014], ["N", 0.3257, 0.9928, 0.015], ["N", 0.1657, 0.1698, 0.0154], ["N", 0.3332, 0.5061, 0.014], ["N", 0.5021, 0.834, 0.0118], ["N", 0.5027, 0.3303, 0.0161], ["N", 0.662, 0.6627, 0.0155], ["N", 0.8285, 0.99, 0.0138], ["N", 0.6616, 0.1616, 0.0137], ["N", 0.8319, 0.497, 0.0149], ["N", 0.9957, 0.8323, 0.0145], ["N", 0.9934, 0.3239, 0.0134], ["Ga", 0.1682, 0.6671, 0.0576], ["Ga", 0.3329, 0.9987, 0.0583], ["Ga", 0.1665, 0.1672, 0.0585], ["Ga", 0.3335, 0.502, 0.0577], ["Ga", 0.5007, 0.8332, 0.0563], ["Ga", 0.5014, 0.3333, 0.0587], ["Ga", 0.666, 0.6674, 0.0584], ["Ga", 0.8318, 0.998, 0.0574], ["Ga", 0.6657, 0.166, 0.0573], ["Ga", 0.8323, 0.4988, 0.0584], ["Ga", 0.0002, 0.8337, 0.0582], ["Ga", 0.9988, 0.331, 0.0579], ["N", 0.0, 0.5, 0.072], ["N", 0.1667, 0.8333, 0.072], ["N", 0.0, 0.0, 0.072], ["N", 0.1667, 0.3333, 0.072], ["N", 0.3333, 0.6667, 0.072], ["N", 0.3333, 0.1667, 0.072], ["N", 0.5, 0.5, 0.072], ["N", 0.6667, 0.8333, 0.072], ["N", 0.5, 0.0, 0.072], ["N", 0.6667, 0.3333, 0.072], ["N", 0.8333, 0.6667, 0.072], ["N", 0.8333, 0.1667, 0.072], ["Ga", 0.0, 0.5, 0.1156], ["Ga", 0.1667, 0.8333, 0.1156], ["Ga", 0.0, 0.0, 0.1156], ["Ga", 0.1667, 0.3333, 0.1156], ["Ga", 0.3333, 0.6667, 0.1156], ["Ga", 0.3333, 0.1667, 0.1156], ["Ga", 0.5, 0.5, 0.1156], ["Ga", 0.6667, 0.8333, 0.1156], ["Ga", 0.5, 0.0, 0.1156], ["Ga", 0.6667, 0.3333, 0.1156], ["Ga", 0.8333, 0.6667, 0.1156], ["Ga", 0.8333, 0.1667, 0.1156], ["N", 0.1667, 0.6667, 0.1298], ["N", 0.3333, 1.0, 0.1298], ["N", 0.1667, 0.1667, 0.1298], ["N", 0.3333, 0.5, 0.1298], ["N", 0.5, 0.8333, 0.1298], ["N", 0.5, 0.3333, 0.1298], ["N", 0.6667, 0.6667, 0.1298], ["N", 0.8333, 1.0, 0.1298], ["N", 0.6667, 0.1667, 0.1298], ["N", 0.8333, 0.5, 0.1298], ["N", 0.0, 0.8333, 0.1298], ["N", 1.0, 0.3333, 0.1298], ["Ga", 0.1667, 0.6667, 0.1733], ["Ga", 0.3333, 1.0, 0.1733], ["Ga", 0.1667, 0.1667, 0.1733], ["Ga", 0.3333, 0.5, 0.1733], ["Ga", 0.5, 0.8333, 0.1733], ["Ga", 0.5, 0.3333, 0.1733], ["Ga", 0.6667, 0.6667, 0.1733], ["Ga", 0.8333, 1.0, 0.1733], ["Ga", 0.6667, 0.1667, 0.1733], ["Ga", 0.8333, 0.5, 0.1733], ["Ga", 0.0, 0.8333, 0.1733], ["Ga", 1.0, 0.3333, 0.1733], ["N", 0.0, 0.5, 0.1876], ["N", 0.1667, 0.8333, 0.1876], ["N", 0.0, 0.0, 0.1876], ["N", 0.1667, 0.3333, 0.1876], ["N", 0.3333, 0.6667, 0.1876], ["N", 0.3333, 0.1667, 0.1876], ["N", 0.5, 0.5, 0.1876], ["N", 0.6667, 0.8333, 0.1876], ["N", 0.5, 0.0, 0.1876], ["N", 0.6667, 0.3333, 0.1876], ["N", 0.8333, 0.6667, 0.1876], ["N", 0.8333, 0.1667, 0.1876], ["Ga", 0.0, 0.5, 0.2311], ["Ga", 0.1667, 0.8333, 0.2311], ["Ga", 0.0, 0.0, 0.2311], ["Ga", 0.1667, 0.3333, 0.2311], ["Ga", 0.3333, 0.6667, 0.2311], ["Ga", 0.3333, 0.1667, 0.2311], ["Ga", 0.5, 0.5, 0.2311], ["Ga", 0.6667, 0.8333, 0.2311], ["Ga", 0.5, 0.0, 0.2311], ["Ga", 0.6667, 0.3333, 0.2311], ["Ga", 0.8333, 0.6667, 0.2311], ["Ga", 0.8333, 0.1667, 0.2311], ["N", 0.1667, 0.6667, 0.2454], ["N", 0.3333, 1.0, 0.2454], ["N", 0.1667, 0.1667, 0.2454], ["N", 0.3333, 0.5, 0.2454], ["N", 0.5, 0.8333, 0.2454], ["N", 0.5, 0.3333, 0.2454], ["N", 0.6667, 0.6667, 0.2454], ["N", 0.8333, 1.0, 0.2454], ["N", 0.6667, 0.1667, 0.2454], ["N", 0.8333, 0.5, 0.2454], ["N", 0.0, 0.8333, 0.2454], ["N", 1.0, 0.3333, 0.2454], ["H", 0.3333, 1.0, 0.2681], ["H", 0.1667, 0.1667, 0.2681], ["H", 0.3333, 0.5, 0.2681], ["H", 0.5, 0.8333, 0.2681], ["H", 0.6667, 0.6667, 0.2681], ["H", 0.6667, 0.1667, 0.2681], ["H", 0.8333, 0.5, 0.2681], ["H", 0.0, 0.8333, 0.2681], ["H", 1.0, 0.3333, 0.2681], ["Y", 0.4966, 0.2079, 0.9282], ["Y", 0.8796, 0.3806, 0.8177], ["O", 0.4464, 0.5035, 0.7864], ["O", 0.1901, 0.0823, 0.7183], ["Y", 0.6036, 0.9439, 0.9339], ["O", 0.6678, 0.9477, 0.7194], ["O", 0.4631, 0.113, 0.7216], ["O", 0.5651, 0.4184, 0.9069], ["Ta", 0.5991, 0.6034, 0.9319], ["Y", 0.6438, 0.5259, 0.6907], ["Y", 0.6661, 0.0827, 0.8653], ["O", 0.3922, 0.2225, 0.8552], ["Y", 0.77, 0.4815, 0.7525], ["Ta", 0.2152, 0.046, 0.8767], ["Ta", 0.1687, 0.6531, 0.6893], ["N", 0.0016, 0.617, 0.7766], ["N", 0.2652, 0.8239, 0.7885], ["O", 0.6524, 0.1542, 0.9097], ["Y", 0.8482, 0.3631, 0.6906], ["O", 0.4839, 0.8723, 0.8908], ["O", 0.1975, 0.3263, 0.6657], ["O", 0.4554, 0.9954, 0.9568], ["N", 0.2706, 0.2167, 0.905], ["N", 0.0148, 0.3011, 0.9033], ["Ta", 0.7113, 0.8125, 0.7509], ["O", 0.7541, 0.7113, 0.9028], ["N", 0.3235, 0.9893, 0.9001], ["N", 0.666, 0.7894, 0.9537], ["O", 0.5562, 0.4111, 0.7327], ["N", 0.3329, 0.1756, 0.9625], ["O", 0.6821, 0.3227, 0.9584], ["O", 0.0391, 0.9253, 0.8977], ["Ta", 0.1338, 0.1894, 0.6963], ["O", 0.0297, 0.5131, 0.6634], ["O", 0.5197, 0.7879, 0.7744], ["O", 0.6651, 0.3807, 0.7972], ["N", 0.6385, 0.3227, 0.6686], ["N", 0.3292, 0.7034, 0.9541], ["O", 0.1919, 0.3558, 0.959], ["Ta", 0.3801, 0.5353, 0.751], ["O", 0.5067, 0.572, 0.664], ["Y", 0.8817, 0.9837, 0.8219], ["Ta", 0.1766, 0.6827, 0.7584], ["Ta", 0.4748, 0.8808, 0.8052], ["N", 0.9308, 0.2891, 0.7759], ["N", 0.1992, 0.6992, 0.9007], ["O", 0.3148, 0.6702, 0.7197], ["Y", 0.7253, 0.1176, 0.7551], ["N", 0.2571, 0.4092, 0.8679], ["O", 0.9025, 0.5613, 0.9059], ["O", 0.0516, 0.4866, 0.7202], ["Y", 0.9223, 0.723, 0.8729], ["O", 0.6814, 0.2712, 0.8449], ["N", 0.9717, 0.1855, 0.7171], ["Ta", 0.483, 0.1419, 0.6818], ["O", 0.8714, 0.1735, 0.8414], ["O", 0.0727, 0.1095, 0.8539], ["O", 0.4907, 0.9905, 0.6644], ["Ta", 0.4161, 0.3893, 0.8782], ["Y", 0.5956, 0.7545, 0.8694], ["Ta", 0.0641, 0.3525, 0.7458], ["Y", 0.3736, 0.2213, 0.7478], ["O", 0.5175, 0.5309, 0.8469], ["O", 0.4496, 0.0071, 0.8412], ["O", 0.0266, 0.0352, 0.9595], ["O", 0.7462, 0.9602, 0.8944], ["N", 0.254, 0.3528, 0.7347], ["O", 0.8267, 0.6932, 0.6635], ["Y", 0.8693, 0.9195, 0.9246], ["O", 0.1434, 0.7624, 0.7213], ["N", 0.1566, 0.8636, 0.8496], ["N", 0.4571, 0.5847, 0.9058], ["N", 0.8173, 0.1671, 0.6659], ["O", 0.8001, 0.9712, 0.7753], ["O", 0.6938, 0.8708, 0.6628], ["Y", 0.9892, 0.8145, 0.6965], ["O", 0.3135, 0.6819, 0.662], ["N", 0.2209, 0.5318, 0.7715], ["O", 0.331, 0.1508, 0.665], ["Ta", 0.1959, 0.1947, 0.9442], ["N", 0.5668, 0.078, 0.7906], ["Y", 0.842, 0.2919, 0.9321], ["O", 0.147, 0.7942, 0.666], ["Ta", 0.824, 0.0279, 0.6879], ["O", 0.0759, 0.427, 0.8366], ["N", 0.1225, 0.8044, 0.9567], ["O", 0.7964, 0.1112, 0.9586], ["Ta", 0.0744, 0.7777, 0.8088], ["O", 0.84, 0.8558, 0.7204], ["Ta", 0.9618, 0.6284, 0.9434], ["Y", 0.6781, 0.5777, 0.8141], ["O", 0.7842, 0.7745, 0.8427], ["O", 0.5026, 0.4804, 0.9628], ["Ta", 0.0546, 0.2741, 0.8642], ["O", 0.8504, 0.5768, 0.7103], ["N", 0.3622, 0.7301, 0.8383], ["O", 0.7522, 0.2956, 0.7322], ["O", 0.9075, 0.616, 0.83], ["Ta", 0.31, 0.8264, 0.8682], ["Y", 0.2317, 0.5142, 0.9173], ["Ta", 0.5198, 0.1897, 0.8167], ["O", 0.9922, 0.4899, 0.9603], ["Ta", 0.2834, 0.8298, 0.9347], ["O", 0.0134, 0.8954, 0.7986], ["Y", 0.2967, 0.5165, 0.8227], ["Y", 0.5031, 0.7543, 0.6885], ["N", 0.9971, 0.0286, 0.6705], ["O", 0.7395, 0.6798, 0.7709], ["O", 0.6363, 0.9105, 0.8306], ["O", 0.5519, 0.6565, 0.7263], ["O", 0.3772, 0.1883, 0.7945], ["O", 0.8184, 0.6449, 0.9608]]}, "structure_after_r2scan": {"lattice_angstrom": [[9.567, 5.524, 0.0], [-9.567, 5.524, 0.0], [0.0, 0.0, 44.949]], "sites_fractional": [["Ga", 0.0039, 0.5036, 0.622], ["Ga", 0.1661, 0.8324, 0.6246], ["Ga", 0.0012, 0.0063, 0.627], ["Ga", 0.1697, 0.3348, 0.6256], ["Ga", 0.3306, 0.668, 0.6209], ["Ga", 0.3323, 0.1699, 0.6235], ["Ga", 0.4992, 0.5127, 0.6253], ["Ga", 0.6749, 0.8378, 0.6222], ["Ga", 0.5016, 0.999, 0.6223], ["Ga", 0.6631, 0.3355, 0.6257], ["Ga", 0.835, 0.6731, 0.6243], ["Ga", 0.8311, 0.1692, 0.6244], ["N", 0.1664, 0.6703, 0.6081], ["N", 0.3329, 0.0005, 0.6103], ["N", 0.1665, 0.168, 0.6102], ["N", 0.3303, 0.5014, 0.6095], ["N", 0.5028, 0.8335, 0.6095], ["N", 0.4986, 0.3411, 0.611], ["N", 0.6686, 0.67, 0.6087], ["N", 0.8384, 0.0064, 0.6093], ["N", 0.6647, 0.1702, 0.6095], ["N", 0.8332, 0.5014, 0.6109], ["N", 0.0039, 0.8407, 0.6109], ["N", 0.0025, 0.3346, 0.6104], ["Ga", 0.1663, 0.6675, 0.5654], ["Ga", 0.3327, 0.9997, 0.5667], ["Ga", 0.1658, 0.1663, 0.5669], ["Ga", 0.3328, 0.4991, 0.5664], ["Ga", 0.501, 0.8336, 0.5659], ["Ga", 0.5001, 0.3349, 0.5672], ["Ga", 0.6667, 0.6667, 0.5661], ["Ga", 0.835, 0.0013, 0.5664], ["Ga", 0.6669, 0.1677, 0.5664], ["Ga", 0.8325, 0.5, 0.567], ["Ga", 0.0006, 0.8351, 0.5672], ["Ga", 0.0007, 0.3329, 0.5668], ["N", 0.0, 0.5, 0.5522], ["N", 0.1667, 0.8333, 0.5522], ["N", 0.0, 0.0, 0.5522], ["N", 0.1667, 0.3333, 0.5522], ["N", 0.3333, 0.6667, 0.5522], ["N", 0.3333, 0.1667, 0.5522], ["N", 0.5, 0.5, 0.5522], ["N", 0.6667, 0.8333, 0.5522], ["N", 0.5, 0.0, 0.5522], ["N", 0.6667, 0.3333, 0.5522], ["N", 0.8333, 0.6667, 0.5522], ["N", 0.8333, 0.1667, 0.5522], ["Ga", 0.0, 0.5, 0.5086], ["Ga", 0.1667, 0.8333, 0.5086], ["Ga", 0.0, 0.0, 0.5086], ["Ga", 0.1667, 0.3333, 0.5086], ["Ga", 0.3333, 0.6667, 0.5086], ["Ga", 0.3333, 0.1667, 0.5086], ["Ga", 0.5, 0.5, 0.5086], ["Ga", 0.6667, 0.8333, 0.5086], ["Ga", 0.5, 0.0, 0.5086], ["Ga", 0.6667, 0.3333, 0.5086], ["Ga", 0.8333, 0.6667, 0.5086], ["Ga", 0.8333, 0.1667, 0.5086], ["N", 0.1667, 0.6667, 0.4944], ["N", 0.3333, 1.0, 0.4944], ["N", 0.1667, 0.1667, 0.4944], ["N", 0.3333, 0.5, 0.4944], ["N", 0.5, 0.8333, 0.4944], ["N", 0.5, 0.3333, 0.4944], ["N", 0.6667, 0.6667, 0.4944], ["N", 0.8333, 1.0, 0.4944], ["N", 0.6667, 0.1667, 0.4944], ["N", 0.8333, 0.5, 0.4944], ["N", 0.0, 0.8333, 0.4944], ["N", 1.0, 0.3333, 0.4944], ["Ga", 0.1667, 0.6667, 0.4509], ["Ga", 0.3333, 1.0, 0.4509], ["Ga", 0.1667, 0.1667, 0.4509], ["Ga", 0.3333, 0.5, 0.4509], ["Ga", 0.5, 0.8333, 0.4509], ["Ga", 0.5, 0.3333, 0.4509], ["Ga", 0.6667, 0.6667, 0.4509], ["Ga", 0.8333, 1.0, 0.4509], ["Ga", 0.6667, 0.1667, 0.4509], ["Ga", 0.8333, 0.5, 0.4509], ["Ga", 0.0, 0.8333, 0.4509], ["Ga", 1.0, 0.3333, 0.4509], ["N", 0.0, 0.5, 0.4366], ["N", 0.1667, 0.8333, 0.4366], ["N", 0.0, 0.0, 0.4366], ["N", 0.1667, 0.3333, 0.4366], ["N", 0.3333, 0.6667, 0.4366], ["N", 0.3333, 0.1667, 0.4366], ["N", 0.5, 0.5, 0.4366], ["N", 0.6667, 0.8333, 0.4366], ["N", 0.5, 0.0, 0.4366], ["N", 0.6667, 0.3333, 0.4366], ["N", 0.8333, 0.6667, 0.4366], ["N", 0.8333, 0.1667, 0.4366], ["Ga", 0.0, 0.5, 0.3931], ["Ga", 0.1667, 0.8333, 0.3931], ["Ga", 0.0, 0.0, 0.3931], ["Ga", 0.1667, 0.3333, 0.3931], ["Ga", 0.3333, 0.6667, 0.3931], ["Ga", 0.3333, 0.1667, 0.3931], ["Ga", 0.5, 0.5, 0.3931], ["Ga", 0.6667, 0.8333, 0.3931], ["Ga", 0.5, 0.0, 0.3931], ["Ga", 0.6667, 0.3333, 0.3931], ["Ga", 0.8333, 0.6667, 0.3931], ["Ga", 0.8333, 0.1667, 0.3931], ["N", 0.1667, 0.6667, 0.3788], ["N", 0.3333, 1.0, 0.3788], ["N", 0.1667, 0.1667, 0.3788], ["N", 0.3333, 0.5, 0.3788], ["N", 0.5, 0.8333, 0.3788], ["N", 0.5, 0.3333, 0.3788], ["N", 0.6667, 0.6667, 0.3788], ["N", 0.8333, 1.0, 0.3788], ["N", 0.6667, 0.1667, 0.3788], ["N", 0.8333, 0.5, 0.3788], ["N", 0.0, 0.8333, 0.3788], ["N", 1.0, 0.3333, 0.3788], ["H", 0.3333, 1.0, 0.3562], ["H", 0.1667, 0.1667, 0.3562], ["H", 0.3333, 0.5, 0.3562], ["H", 0.5, 0.8333, 0.3562], ["H", 0.6667, 0.6667, 0.3562], ["H", 0.6667, 0.1667, 0.3562], ["H", 0.8333, 0.5, 0.3562], ["H", 0.0, 0.8333, 0.3562], ["H", 1.0, 0.3333, 0.3562], ["Ga", 0.0009, 0.4952, 0.0034], ["Ga", 0.162, 0.8286, 0.0001], ["Ga", 0.0032, 0.0022, 0.0013], ["Ga", 0.1715, 0.3381, 0.001], ["Ga", 0.3371, 0.6707, 0.9958], ["Ga", 0.3367, 0.1656, 0.0032], ["Ga", 0.499, 0.4932, 0.0027], ["Ga", 0.6681, 0.8215, 0.9958], ["Ga", 0.4949, 0.9976, 0.9992], ["Ga", 0.668, 0.3304, 0.9985], ["Ga", 0.8294, 0.6622, 0.0029], ["Ga", 0.8259, 0.1524, 0.9991], ["N", 0.1683, 0.6644, 0.0142], ["N", 0.3287, 0.9926, 0.0149], ["N", 0.1679, 0.1694, 0.0154], ["N", 0.3353, 0.5051, 0.014], ["N", 0.5052, 0.8338, 0.012], ["N", 0.505, 0.3303, 0.0161], ["N", 0.6652, 0.6623, 0.0154], ["N", 0.8311, 0.9906, 0.0137], ["N", 0.6641, 0.1614, 0.0137], ["N", 0.834, 0.4968, 0.015], ["N", 0.9983, 0.8323, 0.0144], ["N", 0.9964, 0.3245, 0.0134], ["Ga", 0.1683, 0.6671, 0.0575], ["Ga", 0.3331, 0.9986, 0.0581], ["Ga", 0.1667, 0.1673, 0.0584], ["Ga", 0.3336, 0.5019, 0.0575], ["Ga", 0.5011, 0.8333, 0.0561], ["Ga", 0.5016, 0.3334, 0.0585], ["Ga", 0.6663, 0.6674, 0.0582], ["Ga", 0.8319, 0.9979, 0.0571], ["Ga", 0.6658, 0.1659, 0.0571], ["Ga", 0.8323, 0.4988, 0.0582], ["Ga", 0.0003, 0.8336, 0.058], ["Ga", 0.999, 0.331, 0.0577], ["N", 0.0, 0.5, 0.072], ["N", 0.1667, 0.8333, 0.072], ["N", 0.0, 0.0, 0.072], ["N", 0.1667, 0.3333, 0.072], ["N", 0.3333, 0.6667, 0.072], ["N", 0.3333, 0.1667, 0.072], ["N", 0.5, 0.5, 0.072], ["N", 0.6667, 0.8333, 0.072], ["N", 0.5, 0.0, 0.072], ["N", 0.6667, 0.3333, 0.072], ["N", 0.8333, 0.6667, 0.072], ["N", 0.8333, 0.1667, 0.072], ["Ga", 0.0, 0.5, 0.1156], ["Ga", 0.1667, 0.8333, 0.1156], ["Ga", 0.0, 0.0, 0.1156], ["Ga", 0.1667, 0.3333, 0.1156], ["Ga", 0.3333, 0.6667, 0.1156], ["Ga", 0.3333, 0.1667, 0.1156], ["Ga", 0.5, 0.5, 0.1156], ["Ga", 0.6667, 0.8333, 0.1156], ["Ga", 0.5, 0.0, 0.1156], ["Ga", 0.6667, 0.3333, 0.1156], ["Ga", 0.8333, 0.6667, 0.1156], ["Ga", 0.8333, 0.1667, 0.1156], ["N", 0.1667, 0.6667, 0.1298], ["N", 0.3333, 1.0, 0.1298], ["N", 0.1667, 0.1667, 0.1298], ["N", 0.3333, 0.5, 0.1298], ["N", 0.5, 0.8333, 0.1298], ["N", 0.5, 0.3333, 0.1298], ["N", 0.6667, 0.6667, 0.1298], ["N", 0.8333, 1.0, 0.1298], ["N", 0.6667, 0.1667, 0.1298], ["N", 0.8333, 0.5, 0.1298], ["N", 0.0, 0.8333, 0.1298], ["N", 1.0, 0.3333, 0.1298], ["Ga", 0.1667, 0.6667, 0.1733], ["Ga", 0.3333, 1.0, 0.1733], ["Ga", 0.1667, 0.1667, 0.1733], ["Ga", 0.3333, 0.5, 0.1733], ["Ga", 0.5, 0.8333, 0.1733], ["Ga", 0.5, 0.3333, 0.1733], ["Ga", 0.6667, 0.6667, 0.1733], ["Ga", 0.8333, 1.0, 0.1733], ["Ga", 0.6667, 0.1667, 0.1733], ["Ga", 0.8333, 0.5, 0.1733], ["Ga", 0.0, 0.8333, 0.1733], ["Ga", 1.0, 0.3333, 0.1733], ["N", 0.0, 0.5, 0.1876], ["N", 0.1667, 0.8333, 0.1876], ["N", 0.0, 0.0, 0.1876], ["N", 0.1667, 0.3333, 0.1876], ["N", 0.3333, 0.6667, 0.1876], ["N", 0.3333, 0.1667, 0.1876], ["N", 0.5, 0.5, 0.1876], ["N", 0.6667, 0.8333, 0.1876], ["N", 0.5, 0.0, 0.1876], ["N", 0.6667, 0.3333, 0.1876], ["N", 0.8333, 0.6667, 0.1876], ["N", 0.8333, 0.1667, 0.1876], ["Ga", 0.0, 0.5, 0.2311], ["Ga", 0.1667, 0.8333, 0.2311], ["Ga", 0.0, 0.0, 0.2311], ["Ga", 0.1667, 0.3333, 0.2311], ["Ga", 0.3333, 0.6667, 0.2311], ["Ga", 0.3333, 0.1667, 0.2311], ["Ga", 0.5, 0.5, 0.2311], ["Ga", 0.6667, 0.8333, 0.2311], ["Ga", 0.5, 0.0, 0.2311], ["Ga", 0.6667, 0.3333, 0.2311], ["Ga", 0.8333, 0.6667, 0.2311], ["Ga", 0.8333, 0.1667, 0.2311], ["N", 0.1667, 0.6667, 0.2454], ["N", 0.3333, 1.0, 0.2454], ["N", 0.1667, 0.1667, 0.2454], ["N", 0.3333, 0.5, 0.2454], ["N", 0.5, 0.8333, 0.2454], ["N", 0.5, 0.3333, 0.2454], ["N", 0.6667, 0.6667, 0.2454], ["N", 0.8333, 1.0, 0.2454], ["N", 0.6667, 0.1667, 0.2454], ["N", 0.8333, 0.5, 0.2454], ["N", 0.0, 0.8333, 0.2454], ["N", 1.0, 0.3333, 0.2454], ["H", 0.3333, 1.0, 0.2681], ["H", 0.1667, 0.1667, 0.2681], ["H", 0.3333, 0.5, 0.2681], ["H", 0.5, 0.8333, 0.2681], ["H", 0.6667, 0.6667, 0.2681], ["H", 0.6667, 0.1667, 0.2681], ["H", 0.8333, 0.5, 0.2681], ["H", 0.0, 0.8333, 0.2681], ["H", 1.0, 0.3333, 0.2681], ["Y", 0.5015, 0.205, 0.9276], ["Y", 0.8913, 0.3784, 0.817], ["O", 0.4523, 0.4946, 0.7865], ["O", 0.1898, 0.0725, 0.7185], ["Y", 0.6135, 0.9468, 0.9332], ["O", 0.6758, 0.9471, 0.7195], ["O", 0.4691, 0.1133, 0.7212], ["O", 0.573, 0.4184, 0.907], ["Ta", 0.6063, 0.6025, 0.9315], ["Y", 0.6492, 0.5274, 0.6912], ["Y", 0.6775, 0.0821, 0.8649], ["O", 0.4026, 0.2215, 0.8556], ["Y", 0.7761, 0.4794, 0.7525], ["Ta", 0.2263, 0.0435, 0.8765], ["Ta", 0.1717, 0.6529, 0.6893], ["N", 0.0127, 0.6144, 0.7763], ["N", 0.2767, 0.8198, 0.7884], ["O", 0.6603, 0.1539, 0.9092], ["Y", 0.8523, 0.3621, 0.6907], ["O", 0.4949, 0.8724, 0.8904], ["O", 0.1981, 0.3235, 0.6658], ["O", 0.4634, 0.9948, 0.9569], ["N", 0.2803, 0.2158, 0.905], ["N", 0.0226, 0.3039, 0.9031], ["Ta", 0.7169, 0.8098, 0.7512], ["O", 0.7632, 0.7097, 0.9029], ["N", 0.334, 0.988, 0.9002], ["N", 0.6747, 0.7907, 0.9536], ["O", 0.5588, 0.4084, 0.7333], ["N", 0.3379, 0.1738, 0.9623], ["O", 0.6859, 0.321, 0.9584], ["O", 0.0509, 0.9227, 0.898], ["Ta", 0.1395, 0.1864, 0.6964], ["O", 0.0315, 0.5132, 0.6633], ["O", 0.5339, 0.7916, 0.7745], ["O", 0.6751, 0.3802, 0.7974], ["N", 0.6416, 0.3229, 0.6687], ["N", 0.3344, 0.701, 0.9541], ["O", 0.1964, 0.3519, 0.9589], ["Ta", 0.3884, 0.5245, 0.7506], ["O", 0.5104, 0.5709, 0.6642], ["Y", 0.8928, 0.9826, 0.8216], ["Ta", 0.1881, 0.6814, 0.7579], ["Ta", 0.4861, 0.8812, 0.8052], ["N", 0.9446, 0.2848, 0.7761], ["N", 0.2057, 0.6992, 0.9007], ["O", 0.3186, 0.6718, 0.7194], ["Y", 0.7386, 0.1161, 0.7551], ["N", 0.266, 0.4078, 0.868], ["O", 0.907, 0.5569, 0.9056], ["O", 0.0588, 0.4855, 0.7197], ["Y", 0.9335, 0.7215, 0.8726], ["O", 0.693, 0.2711, 0.8446], ["N", 0.9771, 0.1817, 0.7171], ["Ta", 0.4848, 0.1425, 0.6815], ["O", 0.8829, 0.1726, 0.841], ["O", 0.0817, 0.108, 0.8543], ["O", 0.4924, 0.9918, 0.6641], ["Ta", 0.4248, 0.3873, 0.8781], ["Y", 0.6057, 0.7541, 0.8689], ["Ta", 0.0724, 0.3503, 0.7453], ["Y", 0.3756, 0.2128, 0.748], ["O", 0.5268, 0.5295, 0.8469], ["O", 0.4605, 0.0053, 0.841], ["O", 0.0313, 0.0332, 0.9597], ["O", 0.7572, 0.9606, 0.8941], ["N", 0.2598, 0.345, 0.7333], ["O", 0.8304, 0.6921, 0.6638], ["Y", 0.8783, 0.9177, 0.9242], ["O", 0.148, 0.7616, 0.7213], ["N", 0.1703, 0.8645, 0.8493], ["N", 0.4653, 0.584, 0.9054], ["N", 0.8185, 0.1648, 0.6661], ["O", 0.813, 0.9686, 0.7753], ["O", 0.6968, 0.8699, 0.6629], ["Y", 0.9959, 0.8166, 0.6968], ["O", 0.3176, 0.6814, 0.6621], ["N", 0.2314, 0.5275, 0.7701], ["O", 0.3325, 0.1535, 0.6654], ["Ta", 0.2013, 0.1916, 0.9437], ["N", 0.5795, 0.0774, 0.7907], ["Y", 0.8486, 0.2954, 0.9311], ["O", 0.1507, 0.7947, 0.6658], ["Ta", 0.8299, 0.028, 0.6878], ["O", 0.0866, 0.427, 0.8364], ["N", 0.1307, 0.8039, 0.957], ["O", 0.804, 0.116, 0.9585], ["Ta", 0.0852, 0.7737, 0.8087], ["O", 0.8414, 0.8487, 0.7201], ["Ta", 0.9699, 0.6298, 0.9426], ["Y", 0.689, 0.5764, 0.8144], ["O", 0.7954, 0.7732, 0.843], ["O", 0.5096, 0.4827, 0.9629], ["Ta", 0.0639, 0.2742, 0.8642], ["O", 0.855, 0.5739, 0.7104], ["N", 0.3736, 0.7278, 0.8384], ["O", 0.7616, 0.295, 0.7327], ["O", 0.9202, 0.6141, 0.8303], ["Ta", 0.3216, 0.8245, 0.8678], ["Y", 0.2395, 0.5137, 0.917], ["Ta", 0.5317, 0.1887, 0.8165], ["O", 0.9947, 0.4901, 0.9605], ["Ta", 0.2908, 0.829, 0.9346], ["O", 0.0234, 0.8907, 0.7986], ["Y", 0.3068, 0.5141, 0.8223], ["Y", 0.5069, 0.753, 0.6887], ["N", 0.0001, 0.0246, 0.6706], ["O", 0.7442, 0.6758, 0.7711], ["O", 0.648, 0.9097, 0.8307], ["O", 0.5559, 0.654, 0.7262], ["O", 0.3866, 0.1851, 0.7949], ["O", 0.8272, 0.6452, 0.9607]]}, "definitions": "The barrier for holes is the channel's valence edge less the insulator's, and that for electrons is the insulator's conduction edge less the channel's. By our own rule, the glass's valence edge passes over one filled level for every 20 anions, which in oxides usually puts it 0.2 to 0.7 eV under the highest, and with nitrogen can put it further. Its conduction edge passes over up to as many empty levels that are spread over fewer than ten atoms.", "run_times": ["r²SCAN and HSE06 on the channel's crystal (4 atoms): 11 s on 16 vCPUs (Intel Xeon).", "melt, quench and vibrations of the glass with PET-MAD, 6 runs (104 atoms): 2,292 to 4,140 s each on 4 vCPUs (AMD EPYC).", "r²SCAN relaxation of the glass in the DFT code, 6 runs (104 atoms): 187 to 1,964 s each on 16 vCPUs (AMD EPYC, Intel Xeon).", "levels of the glass in the DFT code, once with HSE06 and twice with dielectric-dependent PBE0, 6 runs (104 atoms): 296 to 959 s each on 16 vCPUs (AMD EPYC, Intel Xeon).", "melt and quench of the insulator on the channel with PET-MAD, 10 runs (280 atoms): 1,404 to 2,167 s each on 16 vCPUs (AMD EPYC).", "r²SCAN relaxation of the stack in the DFT code, 10 runs (370 atoms): 346 to 1,649 s each on 16 vCPUs (AMD EPYC, Intel Xeon)."]}